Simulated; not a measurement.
{"formula": "HfTiO4", "space_group": "P-1", "property": "effective masses", "method": {"name": "r²SCAN without spin–orbit coupling or phonons, as the bare bands' conductivity masses, averaged over each edge's carriers at 300 K", "program": "The DFT code and BoltzTraP2 26.3.1"}, "notes": ["A carrier's mass is the harmonic mean over directions.", "The distance to the next band is the least at one k-point, among the states within 0.1 eV of the edge.", "Coordinates of k are in the reciprocal axes of the conventional cell.", "The remaining notes are on the crystal's structure and ground state.", "In a wide-gap oxide of Ti, V, Nb, Ta, Mo or W, the gap in r²SCAN is typically 0 to 15% below the measured edge of absorption, by our tests."], "caution": "Some of these results are doubtful; see the notes after them.", "values": {"electron_mass_mₑ": 6.7, "electron_masses_by_direction_mₑ": {"at 15° from the normal to the ac plane": 4.9, "at 44° from the normal to the ab plane": 6.4, "at 43° from a": 11}, "electron_density_of_states_mass_mₑ": 9.9, "effective_density_of_conduction_states_at_300_K_per_cm3": 7.9e+20, "conduction_bottom_at": "near k = (0.18, 0.31, −0.45)", "distance_to_the_next_conduction_band_eV": 0.01, "hole_mass_mₑ": 2.3, "hole_masses_by_direction_mₑ": {"at 16° from c": 1.5, "at 10° from the normal to the bc plane": 2.9, "at 14° from the normal to the ac plane": 4.1}, "hole_density_of_states_mass_mₑ": 3.7, "effective_density_of_valence_states_at_300_K_per_cm3": 1.8e+20, "valence_top_at": "near k = (0.07, 0.22, 0.07)", "distance_to_the_next_valence_band_eV": 0.02}, "structure": {"cell": {"a": 4.88, "b": 5.021, "c": 5.354, "alpha": 94.65, "beta": 92.22, "gamma": 94.22}, "sites": [["Hf", "2i", 0.0248, 0.2801, 0.2184], ["Ti", "2i", 0.473, 0.2427, 0.6911], ["O", "2i", 0.218, 0.0831, 0.8826], ["O", "2i", 0.2474, 0.5915, 0.0779], ["O", "2i", 0.2557, 0.524, 0.5628], ["O", "2i", 0.291, 0.0434, 0.3849]], "relaxed_in": "r²SCAN", "starting_structure": "an ordered model of a disordered alloy, made by putting other elements into a structure from the Materials Project or the Crystallography Open Database and relaxing it with the learned potential PET-OMat"}, "ground_state": {"method": "r²SCAN", "program": "dft", "energy_above_hull_meV_per_atom": 16, "magnetic_order": "none"}, "notes_on_the_results": {"on_the_method": {"known_error": "We have no test on bands as narrow as its electrons', whose masses depend strongly on the functional, and whose real carriers often hop as small polarons, while in our tests the holes' masses of nine semiconductors were 13% off HSE06's."}}, "run_times": {"this_property": ["r²SCAN single point with band energies, 5 runs (12 atoms, 80 k-points): from 8 s (bands at 297 k-points) to 11 s (bands at 320 k-points) on 16 vCPUs (AMD EPYC), summing to 50 s.", "r²SCAN single point with band energies (12 atoms, 80 k-points, bands at 2 k-points): 8 s on 4 vCPUs (AMD EPYC).", "BoltzTraP2, band interpolation and Boltzmann transport (12 atoms, 8 bands, 714 irreducible k-points): 17 s on 4 vCPUs (Intel Xeon).", "Together these used 15 vCPU-minutes."]}}